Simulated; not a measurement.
{"formula": "Ba2YFe3O8", "space_group": "P4/mmm", "property": "surface energy and band edges", "of": {"face": "(1 0 2)", "termination": "half a plane of FeO, with Ba at 0.57 Å beneath it as cut"}, "method": {"name": "r²SCAN+U (U = 2.5 eV on Fe) on a slab, with HSE06 for the band edges that are marked so", "program": "dft", "known_error": "Magnets with a gap are untested, and on ten faces of other crystals ionisation energies were on average 0.8 eV too low in r²SCAN and 0.4 eV off in HSE06, and up to 1.7 and 1.1 too low. No slab in those tests had a U."}, "notes": ["The slab was started in the crystal's magnetic order, and no other was tried at the face.", "The band edges are the crystal's own, and leave out the face's states in the gap.", "The moments are sizes, for each element's outermost atoms, however deep those lie. Each is within a sphere whose radius is about 0.4 of its atom's shortest bond, so a change in that bond at the face changes the value by that alone.", "The cut leaves half of one plane on each side, and a face that ends in a whole plane can have very different values.", "The cut breaks 21.5 Ba–O (2.75 to 3.26 Å), 9.0 Fe–O (1.96 to 2.18 Å) and 3.6 Y–O (2.40 Å) bonds per nm², for the two new faces together.", "With a U, the d or f electrons at a face may have several states, and no other was sought.", "The slab is bare and stoichiometric. A learned potential (PET-OMat) chose its cut and starting positions, from which r²SCAN+U relaxed it, with its middle held. A reconstruction may have been missed.", "The remaining notes are on the crystal's structure and ground state.", "In our tests on oxides, the gap in r²SCAN with a U missed measured ones by 0.5 eV on average, and was about as often too wide as too narrow.", "r²SCAN+U can choose the wrong magnetic order, or give one to a crystal that really has none."], "caution": "Some of these results are doubtful; see the notes after them.", "structure": {"cell": {"a": 3.924, "c": 11.835}, "sites": [["Ba", "2g", 0, 0, 0.3376], ["Y", "1a", 0, 0, 0], ["Fe", "1d", 0.5, 0.5, 0.5], ["Fe", "2h", 0.5, 0.5, 0.1599], ["O", "2e", 0, 0.5, 0.5], ["O", "2h", 0.5, 0.5, 0.3156], ["O", "4i", 0, 0.5, 0.1173]], "relaxed_in": "r²SCAN+U (U = 2.5 eV on Fe)", "starting_structure": "a calculated one from the Materials Project", "slab": {"atoms": 168, "thickness_A": 19.6, "surface_cell": {"a": 7.85, "b": 14.73, "gamma": 74.6}}}, "values": {"surface_energy_J_per_m2": 1.22, "ionisation_energy_eV": 4.58, "electron_affinity_eV": 3.1, "ionisation_energy_hse06_eV": 5.1, "electron_affinity_hse06_eV": 2.65, "gap_at_face_eV": 0.66, "empty_surface_states_below_conduction_bottom_eV": 0.82, "tensile_surface_stress_averaged_over_directions_N_per_m": 1.1, "outer_atoms_move_out_from_slab_middle_A": {"Fe": -0.07, "O": 1.08}, "moment_within_spheres_of_topmost_atoms_μB": {"Fe": 3.38}, "their_moment_within_spheres_in_the_crystal_μB": {"Fe": 3.85}}, "ground_state": {"method": "r²SCAN+U", "program": "dft", "energy_above_hull_meV_per_atom": 1, "magnetic_order": "antiferromagnetic"}, "notes_on_the_results": {"notes": ["Those differ slightly, which adds to the error of any difference between the runs, and can by itself fail a check.", "Relaxing moves O atoms by up to 2.5 Å, so the values are of a face that has rearranged, and may no longer end as it was cut.", "Another cut of this face, which the learned potential puts about as low or lower, wasn't calculated to the end or failed a check."]}, "run_times": {"this_property": ["The learned potential PET-OMat, first guess at the structure, which DFT may not use (28 atoms): 10 s on 4 vCPUs (AMD EPYC).", "The learned potential PET-OMat, screening and relaxations of candidate slabs, 8 runs: from 14 s (at most 96 atoms) to 6.2 min (at most 200 atoms, 7 faces) on 16 vCPUs (AMD EPYC), summing to 19 min.", "r²SCAN+U single point, 31 runs (spin-polarised): from 22 s (28 atoms, 63 k-points) to 24 min (168 atoms, 9 k-points, cell with vacuum) on 16 vCPUs (AMD EPYC), summing to 2.3 h.", "r²SCAN+U single point, 4 runs (28 atoms, spin-polarised): from 52 s to 79 s (both of those: 48 k-points) on 4 vCPUs (AMD EPYC), summing to 4.3 min.", "r²SCAN+U single point, 4 runs (spin-polarised, cell with vacuum): from 15 min (140 atoms, 35 k-points) to 48 min (168 atoms, 28 k-points) on 32 vCPUs (AMD EPYC), summing to 2.2 h.", "r²SCAN+U single point, 2 runs (140 atoms, spin-polarised, cell with vacuum): 22 min (9 k-points) and 1.8 h (49 k-points) on 32 vCPUs.", "r²SCAN+U relaxation in a fixed cell, 11 runs (spin-polarised, cell with vacuum): from 1.7 min (84 atoms, 6 k-points, 6 steps) to 24 min (168 atoms, 6 k-points, 9 steps) on 16 vCPUs (AMD EPYC), summing to 76 min.", "r²SCAN+U relaxation in a fixed cell, 2 runs (168 atoms, spin-polarised, cell with vacuum): 37 min (9 k-points, 17 steps) and 49 min (15 k-points, 9 steps) on 32 vCPUs (AMD EPYC).", "r²SCAN+U single point with band energies (168 atoms, 28 k-points, bands at 15 k-points, spin-polarised, cell with vacuum): 31 min on 32 vCPUs (AMD EPYC).", "r²SCAN+U single point with band energies (28 atoms, 25 k-points, bands at 1 k-point, spin-polarised): 27 s on 4 vCPUs (AMD EPYC).", "r²SCAN+U single point with band energies, 5 runs (spin-polarised, cell with vacuum): from 6.3 min (140 atoms, 6 k-points, bands at 14 k-points) to 18 min (168 atoms, 8 k-points, bands at 17 k-points) on 16 vCPUs (AMD EPYC), summing to 62 min.", "HSE06 single point with band energies (28 atoms, 25 k-points, bands at 2 k-points, spin-polarised): 63 s on 16 vCPUs (AMD EPYC).", "HSE06 single point, 2 runs (112 atoms, spin-polarised, cell with vacuum): 22 min (6 k-points) and 24 min (9 k-points) on 32 vCPUs (Intel Xeon).", "HSE06 single point, 4 runs (spin-polarised, cell with vacuum): from 3.4 min (84 atoms, 2 k-points) to 15 min (112 atoms, 3 k-points) on 16 vCPUs (AMD EPYC), summing to 29 min.", "Together these used 313 vCPU-hours.", "These runs were for 8 cuts of its faces together."]}}